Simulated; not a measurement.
{"formula": "V3Mo2Ru", "space_group": "Cmmm", "property": "Bader charges", "method": {"name": "r²SCAN, with Bader's analysis of the density", "program": "our DFT code", "known_error": "In our tests on over 100 crystals, our DFT code's and VASP's mean charges of an element differed by 0.01 e in the median, and by about 0.3 e at most, in perchlorates, where our DFT code's match a calculation with all the electrons."}, "notes": ["Sites are numbered by element in the order of the structure's list, and are given only where an element's atoms differ by 0.05 e or more.", "A Bader charge is not an oxidation state: in a salt it's usually smaller, and in an alloy it also counts how the atoms share the space.", "Our own script averages the atoms' charges, and gives any maximum of the density on a bond between two like atoms of a non-metal or metalloid to those atoms.", "Electrons between the atoms, as in an electride, count as an atom's unless the density has a maximum there."], "values": {"mean_charges_e": {"V": 0.81, "Mo": -0.56, "Ru": -1.32}, "charges_of_unlike_sites_e": {"Mo1": -0.65, "Mo2": -0.45, "Mo3": -0.57}, "mean_basin_volumes_Å3": {"V": 10.2, "Mo": 17.3, "Ru": 18.7}}, "structure": {"cell": {"a": 4.288, "b": 12.878, "c": 6.068}, "sites": [["V", "4k", 0, 0, 0.2515], ["V", "8n", 0, 0.3327, 0.2505], ["Mo", "2b", 0.5, 0, 0], ["Mo", "2c", 0.5, 0, 0.5], ["Mo", "4i", 0, 0.1673, 0], ["Ru", "4j", 0, 0.1677, 0.5]], "relaxed_in": "r²SCAN", "starting_structure": "a calculated one from the Alexandria database"}, "ground_state": {"method": "r²SCAN", "program": "our DFT code", "energy_above_hull_meV_per_atom": 3, "magnetic_order": "none"}, "run_times": {"this_property": ["Our DFT code, r²SCAN single point with Bader charges (12 atoms, 540 k-points): 61 s on 4 vCPUs (AMD EPYC)."]}}